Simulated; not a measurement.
{"formula": "SrBe2F6", "space_group": "C2/c", "property": "band gap", "method": {"name": "HSE06, without phonons or spin–orbit coupling, but for the values that name the coupling", "program": "dft"}, "notes": ["Coordinates of k are in the reciprocal axes of the conventional cell."], "caution": "The crystal's structure or ground state is in some doubt; see the notes after the results.", "structure": {"cell": {"a": 11.274, "b": 9.219, "c": 4.852, "beta": 125.36}, "sites": [["Sr", "4e", 0, 0.1854, 0.25], ["Be", "8f", 0.1974, 0.4326, 0.0198], ["F", "8f", 0.139, 0.0431, 0.7749], ["F", "8f", 0.1329, 0.4386, 0.628], ["F", "8f", 0.1582, 0.2947, 0.1161]], "relaxed_in": "r²SCAN", "starting_structure": "a calculated one from the Alexandria database"}, "values": {"band_gap_eV": 9.65, "gap_type": "indirect", "valence_top_at": "zone-boundary point k = (0, 1, 0)", "conduction_bottom_at": "Γ", "least_direct_gap_eV": 9.7, "least_direct_gap_at": "Γ", "band_gap_with_spin_orbit_eV": 9.65}, "ground_state": {"method": "r²SCAN", "program": "dft", "energy_above_hull_meV_per_atom": 55, "band_gap_eV": 8.24, "magnetic_order": "none"}, "notes_on_the_results": {"notes": ["Spin–orbit coupling doesn't change the gap in r²SCAN on this structure, and so is taken not to change HSE06's.", "The remaining notes are on the crystal's structure and ground state.", "The crystal's relaxation moved far from the starting structure."], "on_the_method": {"known_error": "In our tests on 19 halides to which it gave over 6 eV, HSE06 was 2 eV narrower than the measured gap on average."}}, "run_times": {"this_property": ["HSE06 single point with band energies (18 atoms, 24 k-points, bands at 2 k-points): 13 s on 16 vCPUs (Intel Xeon).", "r²SCAN+SOC single point with band energies (18 atoms, 48 k-points, with a search for the band edges over many further k-points): 13 s on 16 vCPUs (Intel Xeon).", "Together these used 6.9 vCPU-minutes.", "Of these, the runs added for a study of the band edges with spin–orbit coupling (methods run: r²SCAN+SOC) used 3.5 vCPU-minutes.", "A calculation may also rest on runs that weren't added for it."]}}